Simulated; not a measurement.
{"series": "Core levels of the products of the adsorption of SiH2(NEt2)2 on the close-packed faces of bare metals", "what_changes": "the metal", "about": "These values are gathered from the members' own records, and the series may have further members that aren't given here. A pair of members is compared in the methods that have both. The methods disagree on it if two put it in opposite orders, each by more than any stated margin, and it's otherwise too close to tell if one is within that margin. Signs are counted likewise. A percentage is null where the mean size is within the margin. Agreement between methods doesn't show that they're right.", "quantities": [{"quantity": "Si 2p3/2 binding energy from the Fermi level, in eV", "methods_and_checks": ["Plane-wave PAW DFT in VASP 6.6.1, as the difference of total energies with and without a core hole, corrected on a surface for the hole's periodic images. Each functional takes the same structure, which r²SCAN+rVV10 in our DFT code relaxed, mostly from a learned potential's proposal. Each element's binding energies are tied to one measured line, so the functionals' agreement on their size shows little, and it's their changes between members that test them. The runs have a frozen core, and on our test molecules r²SCAN's 2p shifts of Al, Si, P and S were on average 6 to 7% larger than all-electron PySCF's, by up to 0.6 eV, and some metals' were off by as large a share or more. A small shift whose initial- and final-state parts nearly cancel can be off by a larger one. A member with unlike atoms of an element gives the sort that its note names. Unless the quantity names an element, that atom can be of another element from one member to the next, as the one that binds comes first. Outside metals each face has its own zero, its vacuum level, so a change of binding energy between faces includes that of their potentials, and spectra wouldn't show it as it stands. Members can differ in their site and coverage, and their own records have the known errors."], "members": [{"member": "bare Mo(110)", "note": "2p3/2 of Si in C8H21N2Si, bonded to 2 H and 2 N, and to 2 Mo of the surface; its sort is unchecked against measurements", "r²SCAN": 100.58, "RPBE": 100.58, "PBEsol": 100.56}, {"member": "bare Ru(0001)", "note": "2p3/2 of Si in C8H20N2Si, bonded to 2 N, and to 2 Ru of the surface; its sort is unchecked against measurements", "r²SCAN": 100.26, "RPBE": 100.27, "PBEsol": 100.28}, {"member": "bare W(110)", "note": "2p3/2 of Si in C8H21N2Si, bonded to 2 H and 2 N, and to 2 W of the surface; its sort is unchecked against measurements", "r²SCAN": 100.69, "RPBE": 100.68, "PBEsol": 100.66}, {"member": "bare Ir(111)", "note": "2p3/2 of Si in C8H20N2Si, bonded to 2 N, and to 2 Ir of the surface; its sort is unchecked against measurements", "r²SCAN": 100.29, "RPBE": 100.3, "PBEsol": 100.31}], "agreement": {"margin": 0.1, "all methods": {"on_each_member's_sign": {"agree": 4, "disagree": 0}, "on_each_pair's_order": {"agree": 4, "disagree": 0, "too_close_to_tell": 2}}, "RPBE against r²SCAN": {"on_each_member's_sign": {"agree": 4, "disagree": 0}, "on_each_pair's_order": {"agree": 4, "disagree": 0, "too_close_to_tell": 2}, "mean_difference": 0.0025, "mean_absolute_difference_as_percent_of_the_mean_size": 0.0, "mean_absolute_difference_in_changes_between_members_as_percent_of_their_mean_size": 4.4}, "PBEsol against r²SCAN": {"on_each_member's_sign": {"agree": 4, "disagree": 0}, "on_each_pair's_order": {"agree": 4, "disagree": 0, "too_close_to_tell": 2}, "mean_difference": -0.0025, "mean_absolute_difference_as_percent_of_the_mean_size": 0.0, "mean_absolute_difference_in_changes_between_members_as_percent_of_their_mean_size": 12.0}}}, {"quantity": "shift from free SiH2(NEt2)2's Si bonded to 2 H and 2 N, in eV", "methods_and_checks": ["Plane-wave PAW DFT in VASP 6.6.1, as the difference of total energies with and without a core hole, corrected on a surface for the hole's periodic images. Each functional takes the same structure, which r²SCAN+rVV10 in our DFT code relaxed, mostly from a learned potential's proposal. Each element's binding energies are tied to one measured line, so the functionals' agreement on their size shows little, and it's their changes between members that test them. The runs have a frozen core, and on our test molecules r²SCAN's 2p shifts of Al, Si, P and S were on average 6 to 7% larger than all-electron PySCF's, by up to 0.6 eV, and some metals' were off by as large a share or more. A small shift whose initial- and final-state parts nearly cancel can be off by a larger one. A member with unlike atoms of an element gives the sort that its note names. Unless the quantity names an element, that atom can be of another element from one member to the next, as the one that binds comes first. Outside metals each face has its own zero, its vacuum level, so a change of binding energy between faces includes that of their potentials, and spectra wouldn't show it as it stands. Members can differ in their site and coverage, and their own records have the known errors."], "members": [{"member": "bare Mo(110)", "note": "2p3/2 of Si in C8H21N2Si, bonded to 2 H and 2 N, and to 2 Mo of the surface; counted from free SiH2(NEt2)2's Si bonded to 2 H and 2 N; its sort is unchecked against measurements", "r²SCAN": -0.91, "RPBE": -1.0, "PBEsol": -0.76}, {"member": "bare Ru(0001)", "note": "2p3/2 of Si in C8H20N2Si, bonded to 2 N, and to 2 Ru of the surface; counted from free SiH2(NEt2)2's Si bonded to 2 H and 2 N; its sort is unchecked against measurements", "r²SCAN": -0.81, "RPBE": -0.89, "PBEsol": -0.6}, {"member": "bare W(110)", "note": "2p3/2 of Si in C8H21N2Si, bonded to 2 H and 2 N, and to 2 W of the surface; counted from free SiH2(NEt2)2's Si bonded to 2 H and 2 N; its sort is unchecked against measurements", "r²SCAN": -0.52, "RPBE": -0.66, "PBEsol": -0.49}, {"member": "bare Ir(111)", "note": "2p3/2 of Si in C8H20N2Si, bonded to 2 N, and to 2 Ir of the surface; counted from free SiH2(NEt2)2's Si bonded to 2 H and 2 N; its sort is unchecked against measurements", "r²SCAN": -0.27, "RPBE": -0.37, "PBEsol": -0.1}], "agreement": {"margin": 0.1, "all methods": {"on_each_member's_sign": {"agree": 3, "disagree": 0, "too_close_to_tell": 1}, "on_each_pair's_order": {"agree": 5, "disagree": 0, "too_close_to_tell": 1}}, "RPBE against r²SCAN": {"on_each_member's_sign": {"agree": 4, "disagree": 0}, "on_each_pair's_order": {"agree": 5, "disagree": 0, "too_close_to_tell": 1}, "mean_difference": -0.102, "mean_absolute_difference_as_percent_of_the_mean_size": 16.3, "mean_absolute_difference_in_changes_between_members_as_percent_of_their_mean_size": 8.6}, "PBEsol against r²SCAN": {"on_each_member's_sign": {"agree": 3, "disagree": 0, "too_close_to_tell": 1}, "on_each_pair's_order": {"agree": 5, "disagree": 0, "too_close_to_tell": 1}, "mean_difference": 0.14, "mean_absolute_difference_as_percent_of_the_mean_size": 22.3, "mean_absolute_difference_in_changes_between_members_as_percent_of_their_mean_size": 25.3}}}, {"quantity": "N 1s binding energy from the Fermi level, in eV", "methods_and_checks": ["Plane-wave PAW DFT in VASP 6.6.1, as the difference of total energies with and without a core hole, corrected on a surface for the hole's periodic images. Each functional takes the same structure, which r²SCAN+rVV10 in our DFT code relaxed, mostly from a learned potential's proposal. Each element's binding energies are tied to one measured line, so the functionals' agreement on their size shows little, and it's their changes between members that test them. The runs have a frozen core, and on our test molecules r²SCAN's 2p shifts of Al, Si, P and S were on average 6 to 7% larger than all-electron PySCF's, by up to 0.6 eV, and some metals' were off by as large a share or more. A small shift whose initial- and final-state parts nearly cancel can be off by a larger one. A member with unlike atoms of an element gives the sort that its note names. Unless the quantity names an element, that atom can be of another element from one member to the next, as the one that binds comes first. Outside metals each face has its own zero, its vacuum level, so a change of binding energy between faces includes that of their potentials, and spectra wouldn't show it as it stands. Members can differ in their site and coverage, and their own records have the known errors."], "members": [{"member": "bare Mo(110)", "note": "1s of N in C8H21N2Si, bonded to 2 C and Si, and to Mo of the surface; its sort is unchecked against measurements", "r²SCAN": 398.74, "RPBE": 398.78, "PBEsol": 398.94}, {"member": "bare Ru(0001)", "note": "1s of N in C8H20N2Si, bonded to 2 C and Si, and to Ru of the surface; its sort is unchecked against measurements", "r²SCAN": 398.8, "RPBE": 398.83, "PBEsol": 398.96}, {"member": "bare W(110)", "note": "1s of N in C8H21N2Si, bonded to 2 C and Si, and to W of the surface; its sort is unchecked against measurements", "r²SCAN": 399.0, "RPBE": 399.03, "PBEsol": 399.17}, {"member": "bare Ir(111)", "note": "1s of N in C8H20N2Si, bonded to 2 C and Si, and to Ir of the surface; its sort is unchecked against measurements", "r²SCAN": 398.77, "RPBE": 398.83, "PBEsol": 398.95}], "agreement": {"margin": 0.1, "all methods": {"on_each_member's_sign": {"agree": 4, "disagree": 0}, "on_each_pair's_order": {"agree": 3, "disagree": 0, "too_close_to_tell": 3}}, "RPBE against r²SCAN": {"on_each_member's_sign": {"agree": 4, "disagree": 0}, "on_each_pair's_order": {"agree": 3, "disagree": 0, "too_close_to_tell": 3}, "mean_difference": 0.04, "mean_absolute_difference_as_percent_of_the_mean_size": 0.0, "mean_absolute_difference_in_changes_between_members_as_percent_of_their_mean_size": 12.3}, "PBEsol against r²SCAN": {"on_each_member's_sign": {"agree": 4, "disagree": 0}, "on_each_pair's_order": {"agree": 3, "disagree": 0, "too_close_to_tell": 3}, "mean_difference": 0.177, "mean_absolute_difference_as_percent_of_the_mean_size": 0.0, "mean_absolute_difference_in_changes_between_members_as_percent_of_their_mean_size": 16.0}}}, {"quantity": "shift from free SiH2(NEt2)2's N bonded to 2 C and Si, in eV", "methods_and_checks": ["Plane-wave PAW DFT in VASP 6.6.1, as the difference of total energies with and without a core hole, corrected on a surface for the hole's periodic images. Each functional takes the same structure, which r²SCAN+rVV10 in our DFT code relaxed, mostly from a learned potential's proposal. Each element's binding energies are tied to one measured line, so the functionals' agreement on their size shows little, and it's their changes between members that test them. The runs have a frozen core, and on our test molecules r²SCAN's 2p shifts of Al, Si, P and S were on average 6 to 7% larger than all-electron PySCF's, by up to 0.6 eV, and some metals' were off by as large a share or more. A small shift whose initial- and final-state parts nearly cancel can be off by a larger one. A member with unlike atoms of an element gives the sort that its note names. Unless the quantity names an element, that atom can be of another element from one member to the next, as the one that binds comes first. Outside metals each face has its own zero, its vacuum level, so a change of binding energy between faces includes that of their potentials, and spectra wouldn't show it as it stands. Members can differ in their site and coverage, and their own records have the known errors."], "members": [{"member": "bare Mo(110)", "note": "1s of N in C8H21N2Si, bonded to 2 C and Si, and to Mo of the surface; counted from free SiH2(NEt2)2's N bonded to 2 C and Si; its sort is unchecked against measurements", "r²SCAN": -0.16, "RPBE": -0.26, "PBEsol": -0.03}, {"member": "bare Ru(0001)", "note": "1s of N in C8H20N2Si, bonded to 2 C and Si, and to Ru of the surface; counted from free SiH2(NEt2)2's N bonded to 2 C and Si; its sort is unchecked against measurements", "r²SCAN": 0.31, "RPBE": 0.22, "PBEsol": 0.43}, {"member": "bare W(110)", "note": "1s of N in C8H21N2Si, bonded to 2 C and Si, and to W of the surface; counted from free SiH2(NEt2)2's N bonded to 2 C and Si; its sort is unchecked against measurements", "r²SCAN": 0.38, "RPBE": 0.23, "PBEsol": 0.38}, {"member": "bare Ir(111)", "note": "1s of N in C8H20N2Si, bonded to 2 C and Si, and to Ir of the surface; counted from free SiH2(NEt2)2's N bonded to 2 C and Si; its sort is unchecked against measurements", "r²SCAN": 0.8, "RPBE": 0.7, "PBEsol": 0.89}], "agreement": {"margin": 0.1, "all methods": {"on_each_member's_sign": {"agree": 3, "disagree": 0, "too_close_to_tell": 1}, "on_each_pair's_order": {"agree": 5, "disagree": 0, "too_close_to_tell": 1}}, "RPBE against r²SCAN": {"on_each_member's_sign": {"agree": 4, "disagree": 0}, "on_each_pair's_order": {"agree": 5, "disagree": 0, "too_close_to_tell": 1}, "mean_difference": -0.11, "mean_absolute_difference_as_percent_of_the_mean_size": 26.7, "mean_absolute_difference_in_changes_between_members_as_percent_of_their_mean_size": 6.1}, "PBEsol against r²SCAN": {"on_each_member's_sign": {"agree": 3, "disagree": 0, "too_close_to_tell": 1}, "on_each_pair's_order": {"agree": 5, "disagree": 0, "too_close_to_tell": 1}, "mean_difference": 0.085, "mean_absolute_difference_as_percent_of_the_mean_size": 20.6, "mean_absolute_difference_in_changes_between_members_as_percent_of_their_mean_size": 14.2}}}, {"quantity": "C 1s binding energy from the Fermi level, in eV", "methods_and_checks": ["Plane-wave PAW DFT in VASP 6.6.1, as the difference of total energies with and without a core hole, corrected on a surface for the hole's periodic images. Each functional takes the same structure, which r²SCAN+rVV10 in our DFT code relaxed, mostly from a learned potential's proposal. Each element's binding energies are tied to one measured line, so the functionals' agreement on their size shows little, and it's their changes between members that test them. The runs have a frozen core, and on our test molecules r²SCAN's 2p shifts of Al, Si, P and S were on average 6 to 7% larger than all-electron PySCF's, by up to 0.6 eV, and some metals' were off by as large a share or more. A small shift whose initial- and final-state parts nearly cancel can be off by a larger one. A member with unlike atoms of an element gives the sort that its note names. Unless the quantity names an element, that atom can be of another element from one member to the next, as the one that binds comes first. Outside metals each face has its own zero, its vacuum level, so a change of binding energy between faces includes that of their potentials, and spectra wouldn't show it as it stands. Members can differ in their site and coverage, and their own records have the known errors."], "members": [{"member": "bare Mo(110)", "note": "1s of C in C8H21N2Si, bonded to H, N and C, and to 3 Mo of the surface; its sort is unchecked against measurements", "r²SCAN": 285.22, "RPBE": 285.24, "PBEsol": 285.38}, {"member": "bare Ru(0001)", "note": "1s of C in C8H20N2Si, bonded to 2 H, N and C; its sort is unchecked against measurements", "r²SCAN": 285.21, "RPBE": 285.19, "PBEsol": 285.15}, {"member": "bare W(110)", "note": "1s of C in C8H21N2Si, bonded to H, N and C, and to 2 W of the surface; its sort is unchecked against measurements", "r²SCAN": 285.49, "RPBE": 285.5, "PBEsol": 285.6}, {"member": "bare Ir(111)", "note": "1s of C in C8H20N2Si, bonded to 2 H, N and C; its own record has a doubt; its sort is unchecked against measurements", "r²SCAN": 285.82, "RPBE": 285.85, "PBEsol": 285.79}], "agreement": {"margin": 0.1, "all methods": {"on_each_member's_sign": {"agree": 4, "disagree": 0}, "on_each_pair's_order": {"agree": 5, "disagree": 0, "too_close_to_tell": 1}}, "RPBE against r²SCAN": {"on_each_member's_sign": {"agree": 4, "disagree": 0}, "on_each_pair's_order": {"agree": 5, "disagree": 0, "too_close_to_tell": 1}, "mean_difference": 0.01, "mean_absolute_difference_as_percent_of_the_mean_size": 0.0, "mean_absolute_difference_in_changes_between_members_as_percent_of_their_mean_size": 7.6}, "PBEsol against r²SCAN": {"on_each_member's_sign": {"agree": 4, "disagree": 0}, "on_each_pair's_order": {"agree": 5, "disagree": 0, "too_close_to_tell": 1}, "mean_difference": 0.045, "mean_absolute_difference_as_percent_of_the_mean_size": 0.0, "mean_absolute_difference_in_changes_between_members_as_percent_of_their_mean_size": 38.1}}}, {"quantity": "shift from free SiH2(NEt2)2's C bonded to 2 H, N and C, in eV", "methods_and_checks": ["Plane-wave PAW DFT in VASP 6.6.1, as the difference of total energies with and without a core hole, corrected on a surface for the hole's periodic images. Each functional takes the same structure, which r²SCAN+rVV10 in our DFT code relaxed, mostly from a learned potential's proposal. Each element's binding energies are tied to one measured line, so the functionals' agreement on their size shows little, and it's their changes between members that test them. The runs have a frozen core, and on our test molecules r²SCAN's 2p shifts of Al, Si, P and S were on average 6 to 7% larger than all-electron PySCF's, by up to 0.6 eV, and some metals' were off by as large a share or more. A small shift whose initial- and final-state parts nearly cancel can be off by a larger one. A member with unlike atoms of an element gives the sort that its note names. Unless the quantity names an element, that atom can be of another element from one member to the next, as the one that binds comes first. Outside metals each face has its own zero, its vacuum level, so a change of binding energy between faces includes that of their potentials, and spectra wouldn't show it as it stands. Members can differ in their site and coverage, and their own records have the known errors."], "members": [{"member": "bare Mo(110)", "note": "1s of C in C8H21N2Si, bonded to H, N and C, and to 3 Mo of the surface; counted from free SiH2(NEt2)2's C bonded to 2 H, N and C; its sort is unchecked against measurements", "r²SCAN": -1.31, "RPBE": -1.39, "PBEsol": -1.06}, {"member": "bare Ru(0001)", "note": "1s of C in C8H20N2Si, bonded to 2 H, N and C; counted from free SiH2(NEt2)2's C bonded to 2 H, N and C; its sort is unchecked against measurements", "r²SCAN": -0.91, "RPBE": -1.02, "PBEsol": -0.86}, {"member": "bare W(110)", "note": "1s of C in C8H21N2Si, bonded to H, N and C, and to 2 W of the surface; counted from free SiH2(NEt2)2's C bonded to 2 H, N and C; its sort is unchecked against measurements", "r²SCAN": -0.75, "RPBE": -0.9, "PBEsol": -0.67}, {"member": "bare Ir(111)", "note": "1s of C in C8H20N2Si, bonded to 2 H, N and C; counted from free SiH2(NEt2)2's C bonded to 2 H, N and C; its own record has a doubt; its sort is unchecked against measurements", "r²SCAN": 0.22, "RPBE": 0.12, "PBEsol": 0.25}], "agreement": {"margin": 0.1, "all methods": {"on_each_member's_sign": {"agree": 4, "disagree": 0}, "on_each_pair's_order": {"agree": 6, "disagree": 0}}, "RPBE against r²SCAN": {"on_each_member's_sign": {"agree": 4, "disagree": 0}, "on_each_pair's_order": {"agree": 6, "disagree": 0}, "mean_difference": -0.11, "mean_absolute_difference_as_percent_of_the_mean_size": 13.8, "mean_absolute_difference_in_changes_between_members_as_percent_of_their_mean_size": 4.6}, "PBEsol against r²SCAN": {"on_each_member's_sign": {"agree": 4, "disagree": 0}, "on_each_pair's_order": {"agree": 6, "disagree": 0}, "mean_difference": 0.103, "mean_absolute_difference_as_percent_of_the_mean_size": 12.9, "mean_absolute_difference_in_changes_between_members_as_percent_of_their_mean_size": 14.5}}}, {"quantity": "shift from free SiH2(NEt2)2's C bonded to 3 H and C, in eV", "methods_and_checks": ["Plane-wave PAW DFT in VASP 6.6.1, as the difference of total energies with and without a core hole, corrected on a surface for the hole's periodic images. Each functional takes the same structure, which r²SCAN+rVV10 in our DFT code relaxed, mostly from a learned potential's proposal. Each element's binding energies are tied to one measured line, so the functionals' agreement on their size shows little, and it's their changes between members that test them. The runs have a frozen core, and on our test molecules r²SCAN's 2p shifts of Al, Si, P and S were on average 6 to 7% larger than all-electron PySCF's, by up to 0.6 eV, and some metals' were off by as large a share or more. A small shift whose initial- and final-state parts nearly cancel can be off by a larger one. A member with unlike atoms of an element gives the sort that its note names. Unless the quantity names an element, that atom can be of another element from one member to the next, as the one that binds comes first. Outside metals each face has its own zero, its vacuum level, so a change of binding energy between faces includes that of their potentials, and spectra wouldn't show it as it stands. Members can differ in their site and coverage, and their own records have the known errors."], "members": [{"member": "bare Mo(110)", "note": "1s of C in C8H21N2Si, bonded to 3 H and C; the mean of 2 at -0.93 and 2 at -0.90 in r²SCAN; counted from free SiH2(NEt2)2's C bonded to 3 H and C; its sort is unchecked against measurements", "r²SCAN": -0.91, "RPBE": -1.04, "PBEsol": -0.87}, {"member": "bare Ru(0001)", "note": "1s of C in C8H20N2Si, bonded to 3 H and C; counted from free SiH2(NEt2)2's C bonded to 3 H and C; its own record has a doubt; its sort is unchecked against measurements", "r²SCAN": -0.2, "RPBE": -0.3, "PBEsol": -0.17}, {"member": "bare W(110)", "note": "1s of C in C8H21N2Si, bonded to 3 H and C, and to W of the surface; counted from free SiH2(NEt2)2's C bonded to 3 H and C; its sort is unchecked against measurements", "r²SCAN": -0.16, "RPBE": -0.36, "PBEsol": -0.2}, {"member": "bare Ir(111)", "note": "1s of C in C8H20N2Si, bonded to 3 H and C; counted from free SiH2(NEt2)2's C bonded to 3 H and C; its own record has a doubt; its sort is unchecked against measurements", "r²SCAN": 0.16, "RPBE": 0.07, "PBEsol": 0.16}], "agreement": {"margin": 0.1, "all methods": {"on_each_member's_sign": {"agree": 3, "disagree": 0, "too_close_to_tell": 1}, "on_each_pair's_order": {"agree": 5, "disagree": 0, "too_close_to_tell": 1}}, "RPBE against r²SCAN": {"on_each_member's_sign": {"agree": 3, "disagree": 0, "too_close_to_tell": 1}, "on_each_pair's_order": {"agree": 5, "disagree": 0, "too_close_to_tell": 1}, "mean_difference": -0.13, "mean_absolute_difference_as_percent_of_the_mean_size": 36.4, "mean_absolute_difference_in_changes_between_members_as_percent_of_their_mean_size": 11.1}, "PBEsol against r²SCAN": {"on_each_member's_sign": {"agree": 4, "disagree": 0}, "on_each_pair's_order": {"agree": 5, "disagree": 0, "too_close_to_tell": 1}, "mean_difference": 0.0075, "mean_absolute_difference_as_percent_of_the_mean_size": 7.7, "mean_absolute_difference_in_changes_between_members_as_percent_of_their_mean_size": 8.3}}}, {"quantity": "shift from the substrate's own line, of a surface atom that the species has changed, in eV", "methods_and_checks": ["Plane-wave PAW DFT in VASP 6.6.1, as the difference of total energies with and without a core hole, corrected on a surface for the hole's periodic images. Each functional takes the same structure, which r²SCAN+rVV10 in our DFT code relaxed, mostly from a learned potential's proposal. Each element's binding energies are tied to one measured line, so the functionals' agreement on their size shows little, and it's their changes between members that test them. The runs have a frozen core, and on our test molecules r²SCAN's 2p shifts of Al, Si, P and S were on average 6 to 7% larger than all-electron PySCF's, by up to 0.6 eV, and some metals' were off by as large a share or more. A small shift whose initial- and final-state parts nearly cancel can be off by a larger one. A member with unlike atoms of an element gives the sort that its note names. Unless the quantity names an element, that atom can be of another element from one member to the next, as the one that binds comes first. Outside metals each face has its own zero, its vacuum level, so a change of binding energy between faces includes that of their potentials, and spectra wouldn't show it as it stands. Members can differ in their site and coverage, and their own records have the known errors."], "members": [{"member": "bare Mo(110)", "note": "3d5/2 of surface Mo bonded to 10 Mo, and to N and C of the species; its sort is unchecked against measurements", "r²SCAN": 0.01, "RPBE": -0.01, "PBEsol": -0.01}, {"member": "bare Ru(0001)", "note": "3d5/2 of surface Ru bonded to 9 Ru, and to N of the species; its sort is unchecked against measurements", "r²SCAN": -0.19, "RPBE": -0.18, "PBEsol": -0.16}, {"member": "bare W(110)", "note": "4f7/2 of surface W bonded to 10 W, and to N and C of the species; its sort is unchecked against measurements", "r²SCAN": 0.03, "RPBE": 0.03, "PBEsol": 0.02}, {"member": "bare Ir(111)", "note": "4f7/2 of surface Ir bonded to 9 Ir, and to N of the species; its sort is unchecked against measurements", "r²SCAN": -0.16, "RPBE": -0.17, "PBEsol": -0.17}], "agreement": {"margin": 0.1, "all methods": {"on_each_member's_sign": {"agree": 2, "disagree": 0, "too_close_to_tell": 2}, "on_each_pair's_order": {"agree": 4, "disagree": 0, "too_close_to_tell": 2}}, "RPBE against r²SCAN": {"on_each_member's_sign": {"agree": 2, "disagree": 0, "too_close_to_tell": 2}, "on_each_pair's_order": {"agree": 4, "disagree": 0, "too_close_to_tell": 2}, "mean_difference": -0.005, "mean_absolute_difference_as_percent_of_the_mean_size": null, "mean_absolute_difference_in_changes_between_members_as_percent_of_their_mean_size": 12.0}, "PBEsol against r²SCAN": {"on_each_member's_sign": {"agree": 2, "disagree": 0, "too_close_to_tell": 2}, "on_each_pair's_order": {"agree": 4, "disagree": 0, "too_close_to_tell": 2}, "mean_difference": -0.0025, "mean_absolute_difference_as_percent_of_the_mean_size": null, "mean_absolute_difference_in_changes_between_members_as_percent_of_their_mean_size": 18.1}}}]}